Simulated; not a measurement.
{"formula": "SrCa2MgF8", "space_group": "P2/m", "property": "band gap under pressure", "method": {"name": "r²SCAN, from cells of slightly less and more volume with the shape and atoms relaxed, at 0 K", "program": "dft", "known_error": "In our tests of r²SCAN on nine mostly stiff crystals without moments, the gap's dE/d ln V was on average 1.0 eV from the measured one and its dE/dP 7 meV per GPa, though a soft crystal's error per GPa can be many times that."}, "notes": ["The remaining notes are on the crystal's structure and ground state.", "The gap of a halide in r²SCAN is typically 25 to 35% too narrow, by our tests."], "structure": {"cell": {"a": 3.954, "b": 7.514, "c": 5.381, "beta": 94.02}, "sites": [["Sr", "1a", 0, 0, 0], ["Ca", "2l", 0.5, 0.2653, 0.5], ["Mg", "1b", 0, 0.5, 0], ["F", "2m", 0.4894, 0, 0.7348], ["F", "2n", 0.4453, 0.5, 0.2298], ["F", "4o", 0.0318, 0.2783, 0.7549]], "relaxed_in": "r²SCAN", "starting_structure": "a calculated one from the Alexandria database"}, "values": {"gap_slope_with_pressure_meV_per_GPa": 59.8, "gap_slope_with_log_volume_eV": -4.97, "least_direct_gap_slope_with_log_volume_eV": -4.86, "hydrostatic_bulk_modulus_GPa": 83.1}, "ground_state": {"method": "r²SCAN", "program": "dft", "energy_above_hull_meV_per_atom": 81, "band_gap_eV": 7.46, "magnetic_order": "none"}, "notes_on_the_results": {"notes": ["With 2% less and more volume (steps of 0.02 in ln V), and the shape and atoms relaxed, the pressure changes by +1.74 and −1.58 GPa, which is a bulk modulus of 83.1 GPa. Each 1% of volume changes a by 0.49%, b by 0.25% and c by 0.27%, and the angles too.", "The r²SCAN gap changes by +102 meV when squeezed and by −97 meV when stretched, so dE/d ln V is −4.97 eV and dE/dP is 59.8 meV per GPa.", "The least direct gap changes by +99 meV when squeezed and by −96 meV when stretched, so its dE/d ln V is −4.86 eV and its dE/dP is 58.5 meV per GPa."]}, "run_times": {"this_property": ["r²SCAN relaxation in a fixed cell, 9 runs (12 atoms, 240 k-points): from 7 s (1 step) to 17 s (3 steps) on 16 vCPUs, summing to 1.7 min.", "r²SCAN single point with band energies, 3 runs (12 atoms, 60 k-points, bands at 75 k-points): 11 to 28 s each on 4 vCPUs, summing to 63 s.", "Together these used 31 vCPU-minutes."]}}